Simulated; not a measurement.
{"title": "Selective deposition: a molecule's loss from a full layer of BuNH₂ [butylamine] on bare Ru(0001), by H₂O [water]", "notation": "A star marks what is bound to the surface. Where an atom or a bond is called the face's, it may be the layer's.", "scope": "Only a few sorts of loss were searched, and “the by-product” is whatever leaves the layer. The co-reactant has to react within the layer. Any that splits elsewhere on the metal and diffuses in is left out. No other isomer of what leaves was searched.", "series": [{"series": "Selective deposition: a molecule's loss from a layer of BuNH₂ [butylamine] on each surface, by H₂O [water]", "what_changes": "the surface"}, {"series": "Selective deposition: a molecule's loss from a layer of each inhibitor on bare Ru(0001), by H₂O [water]", "what_changes": "the inhibitor"}, {"series": "Selective deposition: a molecule's loss from a layer of BuNH₂ [butylamine] on bare Ru(0001), by each co-reactant", "what_changes": "the co-reactant"}], "method": {"slab": "The slab was cut from the bulk crystal, with 4 atomic layers. The lowest 2 are held at the bulk's places. Its pattern was then repeated in a wider cell. It carries a layer of C₄H₁₀N from BuNH₂, held by C–Ru and N–Ru bonds (BuNH₂ → C₄H₁₀N* + ½ H₂), with 4 in the cell, or 2.5 per nm². Learned potentials proposed that packing, and it's full by our own criterion. For each sort of loss up to three molecules were tried, from the half that the potential finds better held (or the nearest pairs, for a disulfide), and the easiest is given. A weaker one may go sooner, and the last ones later. For this record DFT relaxed all but the 50 held atoms of the slab's 160 (Ru₁₀₀C₁₆H₄₀N₄), in a periodic cell of 13.49 by 13.49 Å at 120° (1.57 nm²) that is 27.5 Å high.", "dft": "Plane-wave PAW DFT, with a cutoff of 540 eV (around which the plane waves fade out), a 2×2 mesh of k-points shifted from Γ by 0.5 and 0.5 of a step, Gaussian smearing of 0.2 eV and a dipole correction. Each gas is one molecule in a box, at the same cutoff. Structures were converged on r²SCAN+rVV10's own forces, to 0.03 eV/Å unless a doubt says otherwise, by our optimiser, in which a learned potential only chooses the next point. Each energy is then a single point with a search for lower electronic states, magnetic ones included. The values in optB88-vdW, rev-vdW-DF2 and RPBE are such single points on r²SCAN+rVV10's structures, and not those methods' own minima or saddles. RPBE has no dispersion term, so can put a state that dispersion binds, as it does a large adsorbed molecule, far too high.", "search_for_poses": "The bound state is the lowest unreacted one that the searches for reactions met, so only places near the reacting sites were tried.", "search_for_reactions": "The sorts of reaction were chosen by rule, from the molecule's groups and the face's sites. Each was searched with the potential PET-MAD (PET-MAD-S 1.6, learned from r²SCAN without spin), with D3(BJ) added, from many docked starts at a few sites of each kind, by climbing from half-made bonds and by driving them. DFT followed the likeliest paths of the likeliest sorts, going by their tops and by how firmly their products are held. A product is its own path's, and a lower one may lie at another site. A saddle has a negative curvature in DFT, and was followed down on both sides. No barrier was searched for between the gas, the bound state and a path's own start. A lower path, or another reaction altogether, may exist.", "warnings": "The optimiser's points go through the program's interface for dynamics, which can warn of a trajectory's energy whenever the search jumps to an unrelated structure. A real change of electronic state at a given structure shows against its single point, and is then listed as a doubt.", "states": "All of these are r²SCAN+rVV10's, unless a key names another method. An atom's number is its place in the cell, and a bonded neighbour is any atom within about 1.3 times the sum of the covalent radii, which at a saddle can be a mere contact. Energies count from the surface before the step, with any arriving gas far away. An imaginary wavenumber is from DFT's curvature along a direction that the optimiser's model gave, so its size is a lower limit. Where a molecule has no bound empty level, its LUMO is a state of its box. A d band's centre is taken from 10 eV below the Fermi level to 5 eV above. The dipole is the whole cell's, and is positive where its positive end is on top. Lists of vibrations hold the other atoms still, and so can give a smaller imaginary one. Positions are those of the molecule and the atoms that hold it, with the vacuum along +z."}, "known_errors": ["This method's transition states missed our check against measurements: r²SCAN+rVV10 put 18 of 19, mostly of small molecules on silicon and metals, lower against the gas than experiments do, and was off by 0.38 eV on average (76% of their mean size, or 3.7 decades in a rate at 250 °C), and rev-vdW-DF2 by 0.30 eV (59%). A second check judged r²SCAN+rVV10's mean errors by pass marks that we fixed beforehand. Its measurements are mostly of small molecules, and its desorptions mostly of weakly bound ones, near 200 K. The 55 free-energy barriers to desorption from metals were 22% off, mostly too high, which passes, but is no better than guessing one value for all (rev-vdW-DF2 was 30% off, mostly too low, and misses). Without Au and Ag r²SCAN+rVV10's error is 32%, which would miss. The 31 on bare oxides and graphite were 18% off, which passes (rev-vdW-DF2 was 29% off, and misses). The 20 prefactors of desorption were 1.5 decades off, mostly too high, which only just passes, but is no better than guessing one value for all. The 16 free-energy barriers to a first reaction on metals were 26% off, mostly too low, which misses (rev-vdW-DF2 was 26% off, mostly too low, and misses). The 14 free-energy barriers to a layer's decomposition on metals were 51% off, mostly too high, which misses, and is no better than guessing one value for all (rev-vdW-DF2 was 50% off, and misses). The worst was four times too high, in a perfect layer that left its fragments no free site, and 3 more layers gave no value. The 10 chances that a precursor reacts at a collision were 4.2 decades off, too high in 8, which misses, and is no better than guessing one value for all (rev-vdW-DF2 was 4.0 decades off, too high in 8, and misses). About half of those references are our estimates from the dose that saturates a face, whereas the calculation is for its best site. The 12 chances that H₂ or CH₄ reacts at a collision with a metal were 1.6 decades off, too high in 12, which passes (rev-vdW-DF2 was 1.0 decades off, too high in 10, and passes). The 43 full layers' densities were 27% off, which misses. On metals the outcome was right for 42 of 43 molecules that react on heating, and 18 of 27 that leave whole, which misses. Another 5 of its slowest cases hadn't ended. No rate was checked for a precursor of Mo, Ru or Hf, on a native oxide, or for any precursor on a layer.", "Outside the rates, energies are electronic ones, extrapolated to no smearing, with no zero-point, thermal or entropy terms and no spin–orbit coupling. They hold for this slab and coverage, and the slab's size wasn't varied for this case.", "The layer is one small, perfect patch, and its neighbours' rearranging adds noise to every energy. A molecule beside a gap, a step or an earlier loss may go much sooner. One that has made further bonds to the face or to its neighbours, which this layer leaves out, may go much later.", "These are calculated steps on ideal slabs, and no forecast of whether or where a film grows, even where the methods agree. A rule that we built on such steps called 22 of 50 published cases of selective deposition rightly (44%), where always saying “no selectivity” gets 25."], "doubts": ["Some of these results are doubtful; see the notes after them."], "binding": {"value": {"quantity": "adsorption energy, which is negative where it binds. With its sign turned it's the barrier to desorption, if none lies in the way of adsorption", "eV": {"r²SCAN+rVV10": -0.66, "optB88-vdW": -0.65, "rev-vdW-DF2": -0.59, "RPBE": -0.04}, "agreement": "The slab's 3 methods with dispersion agree on the sign, and span 0.07 eV, or 11% of r²SCAN+rVV10's value. RPBE, without dispersion, has the same sign as r²SCAN+rVV10."}, "held_by": "2 hydrogen bonds between its O and the face's H", "shortest_distances_Å": {"its O to the face's H": 2.08}, "states": {"the surface alone": {"bonded_neighbours_Å": {"Ru84": "9 Ru at 2.55 to 2.74", "H129": "N120 1.02"}, "bader_charges_e": {"Ru84": -0.12, "H129": 0.38}, "work_function_eV": 3.06, "d_band_centres_from_the_fermi_level_eV": {"Ru84": -1.69}, "dipole_e_Å": 1.83}, "the free molecule": {"bonded_neighbours_Å": {"O161": "H162 0.96, H163 0.96", "H162": "O161 0.96"}, "bader_charges_e": {"O161": -1.13, "H162": 0.57}, "homo_lumo_gap_eV": {"r²SCAN+rVV10": 7.22}}, "the bound molecule": {"bonded_neighbours_Å": {"Ru84": "9 Ru at 2.54 to 2.74", "H129": "N120 1.02", "O161": "H163 0.96, H162 0.99", "H162": "O161 0.99"}, "bader_charges_e": {"Ru84": -0.11, "H129": 0.42, "O161": -1.2, "H162": 0.55, "sum over the atoms from the gas": -0.08}, "work_function_eV": 3.07, "dipole_e_Å": 1.82}}, "vibrations": {"method": "r²SCAN+rVV10, harmonic, with imaginary wavenumbers written as negative", "moving_atoms": "H3O", "zero_point_energy_less_the_reactants_eV": 0.05, "wavenumbers_per_cm": [3801, 3316, 3266, 1596, 1296, 1022, 480, 339, 224, 128, 115, 87]}, "positions_Å": "Ru84 2.72 3.11 12.27; N120 1.22 0.77 14.53; H129 2.02 1.26 14.92; O161 3.12 2.92 15.54; H162 3.54 2.96 14.65; H163 3.82 3.17 16.15"}, "reactions": [{"sort": "the group's replacement by the co-reactant", "equation": "C₄H₁₀N* + H₂O → BuNH₂ + OH*", "reacting_bonds": {"where_the_path's_search_began": "at a Ru atom bonded to nine Ru, for the first molecule that was tried", "bonds_to_form": ["H162–C103"], "bonds_to_break": ["O161–H162"], "pairs_that_the_search_drew_together": ["O161–Ru82"], "bonds_free_to_break_or_stay": ["C103–Ru87", "N105–Ru86"]}, "outcome": "One saddle was found on the path.", "doubts": ["Some of these results are doubtful; see the notes after them."], "values": [{"quantity": "barrier, from the bound molecule to the highest saddle", "eV": {"r²SCAN+rVV10": 0.81, "optB88-vdW": 0.93, "rev-vdW-DF2": 0.86, "RPBE": 0.9}, "agreement": "The slab's 3 methods with dispersion span 0.12 eV, or 15% of r²SCAN+rVV10's value."}, {"quantity": "energy of the highest saddle, from the reactants apart", "eV": {"r²SCAN+rVV10": 0.15, "optB88-vdW": 0.28, "rev-vdW-DF2": 0.27, "RPBE": 0.87}, "agreement": "The slab's 3 methods with dispersion agree on the sign, and span 0.13 eV, or 87% of r²SCAN+rVV10's value. RPBE, without dispersion, has the same sign as r²SCAN+rVV10."}, {"quantity": "reaction energy with all the products on the surface, from the reactants apart", "eV": {"r²SCAN+rVV10": -0.99, "optB88-vdW": -0.96, "rev-vdW-DF2": -0.87, "RPBE": -0.63}, "agreement": "The slab's 3 methods with dispersion agree on the sign, and span 0.12 eV, or 12% of r²SCAN+rVV10's value. RPBE, without dispersion, has the same sign as r²SCAN+rVV10."}, {"quantity": "reaction energy with the by-product in the gas, from the reactants apart", "eV": {"r²SCAN+rVV10": 0.35, "optB88-vdW": 0.32, "rev-vdW-DF2": 0.3, "RPBE": -0.73}, "agreement": "The slab's 3 methods with dispersion agree on the sign, and span 0.05 eV, or 14% of r²SCAN+rVV10's value. RPBE, without dispersion, has the opposite sign to r²SCAN+rVV10."}, {"quantity": "desorption energy of the by-product, which includes the surface's relaxation afterwards, with no barrier searched for", "eV": {"r²SCAN+rVV10": 1.34, "optB88-vdW": 1.29, "rev-vdW-DF2": 1.17, "RPBE": -0.09}, "agreement": "The slab's 3 methods with dispersion agree on the sign, and span 0.17 eV, or 13% of r²SCAN+rVV10's value. RPBE, without dispersion, has the opposite sign to r²SCAN+rVV10."}], "states": [{"state": "the path's start", "is": "a minimum", "energy_eV": -0.04, "lengths_Å": {"H162–C103": 2.33, "O161–H162": 0.98, "O161–Ru82": 2.32, "C103–Ru87": 2.22, "N105–Ru86": 2.24}}, {"state": "the saddle", "is": "a saddle", "energy_eV": 0.15, "lengths_Å": {"H162–C103": 1.5, "O161–H162": 1.15, "O161–Ru82": 2.15, "C103–Ru87": 2.4, "N105–Ru86": 2.21}, "angles_deg": {"O161–H162–C103": 163, "Ru87–C103–H162": 72}, "imaginary_wavenumber_per_cm": 943, "bonded_neighbours_Å": {"Ru82": "O161 2.15, 9 Ru at 2.56 to 2.76", "Ru86": "N105 2.21, 9 Ru at 2.58 to 2.75", "Ru87": "C103 2.40, 9 Ru at 2.63 to 2.74", "C103": "H111 1.11, C104 1.52, C102 1.54, Ru87 2.40", "N105": "H115 1.02, H114 1.02, C104 1.49, Ru86 2.21", "O161": "H163 0.96, H162 1.15, Ru82 2.15", "H162": "O161 1.15"}, "bader_charges_e": {"Ru82": 0.16, "Ru86": 0.13, "Ru87": 0.08, "C103": -0.32, "N105": -1.04, "O161": -1.17, "H162": 0.51}, "work_function_eV": 3.08, "dipole_e_Å": 1.8}, {"state": "the path's end", "is": "a minimum", "energy_eV": -0.99, "lengths_Å": {"H162–C103": 1.11, "O161–H162": 2.9, "O161–Ru82": 2.06, "C103–Ru87": 3.4, "N105–Ru86": 2.19}, "bonded_neighbours_Å": {"Ru82": "O161 2.06, 9 Ru at 2.59 to 2.74", "Ru86": "N105 2.19, 9 Ru at 2.60 to 2.74", "Ru87": "9 Ru at 2.54 to 2.74", "C103": "H111 1.10, H162 1.11, C104 1.52, C102 1.53", "N105": "H114 1.01, H115 1.04, C104 1.48, Ru86 2.19", "O161": "H163 0.97, Ru82 2.06", "H162": "C103 1.11"}, "bader_charges_e": {"Ru82": 0.23, "Ru86": 0.14, "Ru87": -0.04, "C103": 0.05, "N105": -1.1, "O161": -1.14, "H162": -0.02}, "work_function_eV": 3.18, "dipole_e_Å": 1.72}, {"state": "the surface after the step", "is": "a minimum", "lengths_Å": {"O161–Ru82": 2.17}, "bonded_neighbours_Å": {"Ru82": "O161 2.17, 9 Ru at 2.59 to 2.76", "Ru86": "9 Ru at 2.56 to 2.72", "Ru87": "9 Ru at 2.54 to 2.71", "O161": "H163 0.97, Ru82 2.17, Ru83 2.18"}, "bader_charges_e": {"Ru82": 0.14, "Ru86": -0.08, "Ru87": -0.07, "O161": -1.13}, "work_function_eV": 3.34, "dipole_e_Å": 1.59, "other_bonds_since_the_reactants": "Ru83–O161 formed"}, {"state": "the leaving gas", "is": "a molecule of C₄H₁₁N", "lengths_Å": {"H162–C103": 1.1}, "bonded_neighbours_Å": {"C103": "H162 1.10, H111 1.10, C104 1.52, C102 1.53", "N105": "H114 1.01, H115 1.01, C104 1.46", "H162": "C103 1.10"}, "bader_charges_e": {"C103": 0.07, "N105": -1.04, "H162": -0.03}, "homo_lumo_gap_eV": {"r²SCAN+rVV10": 5.49}}], "vibrations_at_its_top": {"method": "r²SCAN+rVV10, harmonic, with imaginary wavenumbers written as negative", "moving_atoms": "C4H13NO", "zero_point_energy_less_the_reactants_eV": -0.03, "wavenumbers_per_cm": [3750, 3490, 3401, 3283, 3110, 3071, 3015, 3009, 2977, 2959, 2867, 2816, 1613, 1519, 1491, 1485, 1468, 1450, 1388, 1370, 1345, 1314, 1301, 1286, 1269, 1225, 1185, 1123, 1089, 1073, 1036, 1016, 1000, 951, 926, 885, 812, 775, 713, 708, 602, 539, 452, 404, 396, 332, 318, 267, 236, 195, 188, 155, 131, 115, 94, 71, -947]}, "positions_Å": {"the saddle": "Ru82 8.10 3.10 12.30; Ru86 9.47 5.48 12.35; Ru87 6.73 5.44 12.39; C101 5.71 6.04 16.99; C102 6.22 5.02 15.96; C103 6.95 5.65 14.77; C104 8.24 6.38 15.13; N105 9.46 5.75 14.54; H106 5.17 5.55 17.80; H107 6.54 6.60 17.44; H108 5.05 6.76 16.52; H109 6.86 4.30 16.47; H110 5.37 4.44 15.57; H111 6.25 6.41 14.36; H112 8.22 7.41 14.72; H113 8.38 6.46 16.21; H114 10.26 6.36 14.70; H115 9.68 4.88 15.01; O161 7.85 3.21 14.43; H162 7.45 4.30 14.38; H163 8.73 3.16 14.81", "the surface after the step": "Ru82 8.05 3.14 12.35; Ru83 5.42 3.14 12.36; Ru86 9.45 5.47 12.30; Ru87 6.75 5.50 12.27; O161 6.75 3.25 14.09; H163 6.75 4.13 14.49"}, "notes_on_the_results": {"doubts": ["The path's start lies 0.63 eV above the adsorbed complex. No path up to it was converged, so a higher saddle may lie there."]}}], "rates": {"about": "Rates are by transition-state theory, from each named method's energies on r²SCAN+rVV10's structures, with a value for each temperature. The spread is the range of the methods' logarithms. rev-vdW-DF2 and optB88-vdW are close kin, so their agreement shows little. Gases are ideal, with their translation, rigid rotation, symmetry number and spin. Calculated vibrations are r²SCAN+rVV10's harmonic ones, of the whole molecule and of the surface's light atoms that it engages. A small imaginary one counts as real, and any under 50 cm⁻¹ is raised to that. Every site is taken to cover 0.2 nm², to match the calculated one, to ignore its neighbours and to trap each molecule that strikes it while it's empty. Desorption follows from that by detailed balance. “At once” marks a constant over kT/h, about 10¹³ s⁻¹, where this theory fails and no spread is given. A reaction's rate is how fast an unreacted site is converted for good, if that were its only reaction. A layer's group that leaves as a molecule counts as lost only once it's in the gas. The rate includes the wait for a molecule, so it can't exceed the collisions, and methods that all reach that limit may still differ on the barrier. Tunnelling, other conformers and a weakly bound molecule's free gliding are left out, so the spread isn't the whole error. These are single steps on an ideal face, and not rates of growth.", "celsius": [150, 250, 350, 450], "gas_pressure_Pa": 10, "log10_collisions_with_a_site_per_second": [4.8, 4.7, 4.7, 4.7], "the_whole_molecule": {"vibrations": "calculated", "entropy_of_adsorption_J_per_mol_K_at_250_C_and_1_bar": -125, "desorption": {"log10_prefactor_per_second_at_250_C": 15.0, "arrhenius_activation_energy_eV_at_250_C": {"r²SCAN+rVV10": 0.57, "rev-vdW-DF2": 0.5, "optB88-vdW": 0.57}, "log10_rate_constant_per_second": {"r²SCAN+rVV10": [8.2, 9.5, 10.4, 11.0], "rev-vdW-DF2": [9.0, 10.2, 11.0, 11.5], "optB88-vdW": [8.3, 9.6, 10.4, 11.0], "spread": [0.8, 0.7, 0.6, 0.5]}}, "log10_share_of_sites_taken_if_it_did_not_react": {"r²SCAN+rVV10": [-3.4, -4.8, -5.7, -6.3], "rev-vdW-DF2": [-4.3, -5.5, -6.3, -6.8], "optB88-vdW": [-3.5, -4.8, -5.7, -6.4], "spread": [0.9, 0.7, 0.6, 0.5]}}, "reactions": [{"equation": "C₄H₁₀N* + H₂O → BuNH₂ + OH*", "vibrations": "calculated", "over_its_transition_state_from_the_bound_molecule": {"log10_prefactor_per_second_at_250_C": 11.3, "arrhenius_activation_energy_eV_at_250_C": {"r²SCAN+rVV10": 0.71, "rev-vdW-DF2": 0.75, "optB88-vdW": 0.83}, "log10_rate_constant_per_second": {"r²SCAN+rVV10": [2.8, 4.4, 5.5, 6.3], "rev-vdW-DF2": [2.3, 4.0, 5.2, 6.0], "optB88-vdW": [1.4, 3.3, 4.6, 5.5], "spread": [1.4, 1.1, 0.9, 0.8]}}, "log10_reverse_rate_constant_per_second": {"r²SCAN+rVV10": [-0.2, 2.1, 3.7, 4.8], "rev-vdW-DF2": [-0.2, 2.1, 3.7, 4.8], "optB88-vdW": [-1.4, 1.1, 2.9, 4.1], "spread": [1.2, 1.0, 0.8, 0.7]}, "desorption_of_its_by_product": {"log10_prefactor_per_second_at_250_C": 17.8, "arrhenius_activation_energy_eV_at_250_C": {"r²SCAN+rVV10": 1.26, "rev-vdW-DF2": 1.09, "optB88-vdW": 1.21}, "log10_rate_constant_per_second": {"r²SCAN+rVV10": [2.7, 5.6, 7.6, 9.0], "rev-vdW-DF2": [4.8, 7.3, 9.0, 10.2], "optB88-vdW": [3.4, 6.1, 8.0, 9.3], "spread": [2.1, 1.7, 1.4, 1.2]}}, "log10_chance_that_a_colliding_molecule_reacts_before_it_leaves": {"r²SCAN+rVV10": [-5.3, -5.1, -4.8, -4.7], "rev-vdW-DF2": [-6.8, -6.2, -5.8, -5.5], "optB88-vdW": [-6.8, -6.3, -5.9, -5.5], "spread": [1.5, 1.2, 1.1, 0.8]}, "log10_rate_per_site_per_second": {"r²SCAN+rVV10": [-0.6, -0.3, -0.1, 0.0], "rev-vdW-DF2": [-2.0, -1.5, -1.1, -0.8], "optB88-vdW": [-2.1, -1.5, -1.2, -0.9], "spread": [1.5, 1.2, 1.1, 0.9]}}]}, "notes_on_the_results": {"doubts": ["The layer is crowded, in that its weakest molecule gains 0.6 eV less than a lone one in r²SCAN+rVV10. Any one molecule's loss can relieve that, so a fast loss may only thin the layer."]}, "run_times": ["r²SCAN+rVV10 relaxation, with the learned potential PET-MAD choosing the steps, 6 runs (147 to 163 atoms): 188 to 762 s each on 16 vCPUs (AMD EPYC, Intel Xeon).", "r²SCAN+rVV10 single point, with a search for lower electronic states, 9 runs (147 to 163 atoms): 1,450 to 4,235 s each on 16 vCPUs (AMD EPYC, Intel Xeon).", "r²SCAN+rVV10 relaxation of a molecule in the DFT code, with the learned potential PET-MAD choosing the steps, 2 runs (3 to 16 atoms): 14 to 28 s each on 8 vCPUs (AMD EPYC).", "r²SCAN+rVV10 single point of a molecule in the DFT code, with a search for lower electronic states, 2 runs (3 to 16 atoms): 15 to 83 s each on 8 vCPUs (AMD EPYC, Intel Xeon).", "search for the step's paths with the learned potential PET-MAD and D3(BJ) (163 atoms): 1,558 s on 32 vCPUs (AMD EPYC).", "r²SCAN+rVV10 search for saddles and their ends in the DFT code, with the learned potential PET-MAD choosing the steps (163 atoms): 2,558 s on 16 vCPUs (AMD EPYC).", "anneals by molecular dynamics, and relaxations with a learned potential, and not DFT (147 atoms): 18 s on one shared H100.", "rev-vdW-DF2 single point of a molecule in the DFT code, with a search for lower electronic states, 2 runs (3 to 16 atoms): 9 to 49 s each on 8 vCPUs (AMD EPYC, Intel Xeon).", "optB88-vdW single point of a molecule in the DFT code, with a search for lower electronic states, 2 runs (3 to 16 atoms): 16 to 46 s each on 8 vCPUs (AMD EPYC, Intel Xeon).", "RPBE single point of a molecule in the DFT code, with a search for lower electronic states, 2 runs (3 to 16 atoms): 6 to 21 s each on 8 vCPUs (AMD EPYC, Intel Xeon).", "rev-vdW-DF2 single point, with a search for lower electronic states (160 atoms): 724 s on 16 vCPUs (AMD EPYC).", "optB88-vdW single point, with a search for lower electronic states (160 atoms): 2,049 s on 16 vCPUs (Intel Xeon).", "RPBE single point, with a search for lower electronic states (160 atoms): 2,080 s on 16 vCPUs (Intel Xeon).", "rev-vdW-DF2 single points on 4 structures in the DFT code, with a search for lower electronic states (163 atoms): 10,399 s on 16 vCPUs (Intel Xeon).", "optB88-vdW single points on 4 structures in the DFT code, with a search for lower electronic states (163 atoms): 9,370 s on 16 vCPUs (Intel Xeon).", "RPBE single points on 4 structures in the DFT code, with a search for lower electronic states (163 atoms): 9,193 s on 16 vCPUs (Intel Xeon).", "r²SCAN+rVV10 force constants by finite differences in the DFT code, 9 runs (147 to 163 atoms): 398 to 12,824 s each on 16 vCPUs (AMD EPYC, Intel Xeon).", "r²SCAN+rVV10 force constants by finite differences in the DFT code, 2 runs (3 to 16 atoms): 57 to 368 s each on 8 vCPUs (AMD EPYC)."]}